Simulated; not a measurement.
{"formula": "Mn2GaGe", "space_group": "I4mm", "property": "Raman spectrum", "method": {"name": "harmonic modes at Γ, from force constants by displacements in r²SCAN", "program": "The DFT code, with our own scripts for the modes and their symmetries", "known_error": "In our tests on 8 metals, half of 23 measured Raman lines were met within 2.1%, but three were 13 to 15% off."}, "notes": ["Only a few kinds of bond are examined in naming a mode's motion, so it may also stretch others.", "The lines' areas aren't calculated.", "Scattering by magnons is left out.", "The k-points can move a metal's low modes far: in our tests a denser mesh raised one by half in one metal, and made a large imaginary one real in another.", "The remaining notes are on the crystal's structure and ground state.", "r²SCAN can give a metal moments that are too large, or that the real one lacks, and can choose the wrong order.", "r²SCAN's large moments on Mn made several metals' volumes over 5% too large in our tests."], "caution": "Some of these results are doubtful; see the notes after them.", "values": {"lines_allowed_by_symmetry": 6, "strongest_line_cm-1": null, "strongest_line_percent_of_area": null, "strongest_line_efficiency_1e-9_per_cm_per_sr": null, "total_efficiency_1e-9_per_cm_per_sr": null, "lines": [{"frequency_cm-1": 91, "symmetry": "E", "kinetic_energy_and_motion": "Ge 50%, Ga 42%"}, {"frequency_cm-1": 152, "symmetry": "E", "kinetic_energy_and_motion": "Mn 57%, Ga 25%, Ge 19%; stretches Mn–Ge"}, {"frequency_cm-1": 175, "symmetry": "A1", "kinetic_energy_and_motion": "Mn 53%, Ga 39%"}, {"frequency_cm-1": 192, "symmetry": "A1", "kinetic_energy_and_motion": "Mn 60%, Ge 30%"}, {"frequency_cm-1": 206, "symmetry": "E", "kinetic_energy_and_motion": "Mn 92%"}, {"frequency_cm-1": 262, "symmetry": "A1", "kinetic_energy_and_motion": "Mn 44%, Ge 33%, Ga 23%; stretches Mn–Ge"}], "optical_modes_by_where_symmetry_allows_them": {"Raman and infrared": "3A1 + 3E"}}, "structure": {"cell": {"a": 2.894, "c": 14.995}, "sites": [["Mn", "2a", 0, 0, 0], ["Mn", "2a", 0, 0, 0.3879], ["Ga", "2a", 0, 0, 0.6105], ["Ge", "2a", 0, 0, 0.7773]], "relaxed_in": "r²SCAN", "starting_structure": "a calculated one from the Open Quantum Materials Database"}, "ground_state": {"method": "r²SCAN", "program": "dft", "energy_above_hull_meV_per_atom": 88, "magnetic_order": "ferrimagnetic"}, "notes_on_the_results": {"notes": ["In r²SCAN the crystal has no gap, so any laser would be in resonance.", "A separate calculation of its harmonic spectrum, by frozen waves, found no imaginary mode at its own wavevectors.", "The remaining notes are on the crystal's structure and ground state.", "Its opposed Mn moments are equal, as in an antiferromagnet, and it counts as ferrimagnetic only because no symmetry relates their sites."]}, "run_times": {"this_property": ["r²SCAN finite-difference Γ-point phonons with their ground state (4 atoms, 3,456 k-points, spin-polarised): 11 min on 16 vCPUs (Intel Xeon)."]}}